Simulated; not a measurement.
{"formula": "Nb3Se5Cl7", "space_group": "P2_1/m", "property": "the band gap in LAK, TASK, mTASK or HLE17, semilocal stand-ins for a hybrid", "method": {"name": "a meta-GGA made for gaps, starting from the crystal as relaxed in r²SCAN+rVV10", "program": "VASP 6.6.1", "settings": {"functional": "HLE17"}, "run_in": "HLE17", "in_general": "Each meta-GGA is self-consistent on the ground state's structure and magnetic order, without spin–orbit coupling. Against measured gaps, our mean signed errors for s–p semiconductors and for insulators over 4.5 eV were: TASK +0.1 and −0.5 eV, mTASK +0.4 and +0.5, LAK −0.2 and −2.4, HLE17 −0.3 and −1.7, and r²SCAN −0.6 and −2.5. All were low for oxides with empty d shells, and TASK averaged −0.7 in oxides and fluorides. VASP gives the levels, and our own scripts find the band edges. Any check in GPAW calls Libxc through a wrapper of our own for LAK and HLE17, and makes some of its PAW files afresh.", "caveats": ["HLE17's authors scaled its exchange and correlation empirically, partly to match semiconductors' measured band gaps, and this crystal may have been among those used."]}, "structure": {"cell": {"a": 7.62, "b": 12.661, "c": 8.093, "beta": 106.88}, "sites": [["Nb", "2e", 0.0958, 0.25, 0.018], ["Nb", "4f", 0.4769, 0.1096, 0.4405], ["Se", "2e", 0.0719, 0.25, 0.7322], ["Se", "4f", 0.2112, 0.5298, 0.3728], ["Se", "4f", 0.3131, 0.026, 0.6548], ["Cl", "2e", 0.2103, 0.25, 0.3713], ["Cl", "2e", 0.5547, 0.25, 0.6833], ["Cl", "2e", 0.6754, 0.25, 0.3525], ["Cl", "4f", 0.1078, 0.6171, 0.9613], ["Cl", "4f", 0.3526, 0.1169, 0.0984]], "relaxed_in": "r²SCAN+rVV10", "starting_structure": "a measured one from the Crystallography Open Database"}, "values": {"band_gap_in_HLE17_in_eV": 1.2, "excess_of_the_least_direct_gap_over_the_band_gap_in_HLE17_in_eV": 0.03}, "notes_on_the_results": {"notes": ["Band gap in HLE17, by VASP, on the structure that r²SCAN+rVV10 gave: 1.20 eV, indirect, from the zone-boundary point k = (0.5, 0, 0) to the zone-boundary point k = (0, 0, 0.5). The least direct gap is 1.23 eV, at the zone-boundary point k = (0.5, 0, 0). Here k is in the reciprocal axes of the conventional cell.", "Band gap in r²SCAN+rVV10 itself, by our DFT code in the ground state: 1.25 eV, indirect, from the zone-boundary point k = (0.5, 0, 0) to the zone-boundary point k = (0, 0, 0.5)."]}, "run_times": {"this_calculation": ["VASP, HLE17 ground state and band-edge search (30 atoms, 12 k-points): 32 min on 16 vCPUs (Intel Xeon)."]}}